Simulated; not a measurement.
{"material": "amorphous Si₆₈B₁₇Al₉Ba₆ oxynitride with 21% N", "nominal_atomic_percent": {"Al": 3.41, "B": 6.44, "Ba": 2.27, "N": 13.04, "O": 49.05, "Si": 25.78}, "how_its_cells_were_made": "The learned potential PET-MAD-S 1.6 cooled 6 melts of about 99 atoms (starting temperature 3800 to 4500 K) at 110 to 120 K/ps, with its pressure corrected to DFT's, to 45% of their starting temperature, and then to 300 K in a few ps. VASP, in r²SCAN+rVV10 without spin, then relaxed each glass's atoms and volume at 0 K. Springs kept the hot anions from pairing. So fast a quench leaves more disorder than a real glass has, and the composition may really crystallise or unmix.", "caution": "Some of these results are doubtful; see the notes after them.", "cell": "Number 4 of 6. One cell's values scatter about the glass's.", "atoms_in_the_cell": {"Al": 4, "B": 7, "Ba": 2, "N": 13, "O": 49, "Si": 25}, "structure": {"method": "A learned potential's quench, last relaxed in r²SCAN+rVV10 by our DFT code.", "cubic_cell_side_angstrom": 11.114, "positions_angstrom": {"Al": [[3.92, 1.08, 4.52], [4.44, 9.19, 3.36], [6.35, 7.55, 5.01], [3.31, 3.39, 10.04]], "B": [[6.92, 2.0, 9.62], [4.02, 3.05, 7.08], [3.77, 6.73, 4.48], [5.39, 3.38, 5.73], [7.37, 3.45, 3.93], [6.48, 1.74, 2.13], [5.21, 1.45, 0.08]], "Ba": [[0.78, 10.43, 2.85], [8.35, 4.43, 7.07]], "N": [[4.14, 7.1, 7.36], [4.69, 10.54, 4.59], [4.36, 2.37, 5.78], [0.85, 8.1, 0.92], [4.96, 4.2, 6.89], [6.08, 0.85, 1.16], [7.01, 2.56, 2.95], [3.97, 2.15, 0.24], [7.86, 7.69, 9.56], [7.77, 10.33, 8.6], [2.49, 3.72, 2.31], [3.2, 2.76, 8.23], [4.82, 7.56, 4.1]], "O": [[7.48, 2.75, 10.62], [9.79, 8.6, 2.4], [1.94, 8.73, 7.07], [8.56, 4.26, 3.85], [1.48, 1.64, 1.82], [3.76, 5.33, 4.23], [10.37, 8.79, 9.93], [2.2, 6.36, 2.44], [4.31, 10.01, 7.33], [10.66, 3.6, 2.08], [6.09, 8.81, 6.37], [6.65, 3.59, 5.13], [4.52, 5.28, 1.69], [8.9, 0.67, 6.61], [6.49, 6.2, 6.11], [5.59, 8.65, 9.17], [10.92, 10.1, 7.1], [10.86, 0.69, 5.01], [1.66, 3.67, 10.69], [6.03, 6.41, 11.11], [8.44, 4.49, 1.25], [9.75, 6.79, 0.15], [6.38, 0.4, 6.51], [5.4, 9.43, 1.95], [7.83, 10.28, 2.57], [9.46, 9.81, 4.73], [8.15, 5.1, 9.86], [7.49, 1.97, 8.36], [2.03, 0.25, 7.66], [2.6, 7.18, 5.1], [10.03, 3.32, 10.53], [1.05, 2.41, 6.61], [2.19, 0.8, 4.69], [0.65, 1.92, 9.09], [10.08, 6.64, 8.45], [1.2, 6.94, 9.66], [3.5, 7.32, 0.38], [7.13, 9.7, 0.05], [0.23, 4.48, 8.66], [6.2, 5.78, 8.55], [10.2, 6.08, 2.55], [7.73, 7.99, 4.07], [0.67, 2.93, 4.16], [1.51, 9.59, 9.46], [4.03, 4.96, 10.2], [2.84, 8.95, 2.51], [4.0, 1.52, 2.85], [1.43, 6.19, 7.18], [5.74, 1.38, 9.9]], "Si": [[2.53, 7.29, 6.69], [7.61, 0.45, 7.6], [6.6, 10.3, 1.43], [10.42, 7.35, 1.53], [0.97, 3.05, 2.57], [0.79, 8.4, 10.3], [1.8, 1.82, 7.94], [4.98, 8.59, 7.7], [0.99, 1.73, 5.17], [3.27, 5.14, 2.7], [0.51, 6.05, 8.49], [5.31, 5.8, 7.19], [7.1, 9.25, 9.6], [9.45, 4.61, 2.49], [8.56, 3.9, 10.88], [8.61, 9.15, 3.47], [3.13, 2.22, 1.73], [1.28, 9.96, 7.85], [4.48, 5.98, 0.23], [9.48, 7.46, 9.77], [6.98, 6.29, 9.83], [9.99, 10.8, 5.95], [0.37, 3.34, 9.83], [2.44, 7.7, 1.56], [5.35, 10.36, 6.08]]}}, "density": {"method": "The volume that VASP's r²SCAN+rVV10 gave after the learned potential's quench.", "known_error": "It was 4% from the measured density (root mean square) in 45 oxide glasses and dense films.", "g_per_cm3": 2.57}, "thermal_conductivity": {"method": "Calculated by the harmonic theory of Allen and Feldman, in r²SCAN+rVV10 without spin, by our plane-wave PAW DFT code. That relaxed the cell's atoms again at its volume, to 0.003 eV/Å, and found its force constants by perturbation theory, at 500 eV and Γ. They were interpolated to 4×4×4 wavevectors, with the long-ranged forces of the Born charges. A mode's diffusivity sums its couplings to the others by the heat flux, and we gave that sum's delta function a Gaussian's standard deviation of 1.6 meV, which is four spacings of the lower half of the modes. The modes have Bose–Einstein statistics, and the structure is frozen at every temperature. Anharmonicity, the long free paths of sound waves, any electrons' heat and a film's interfaces are left out.", "known_error": "It usually reads low, and it failed its check on films. For about 55 bulk oxide glasses at room temperature, it gave a median 0.8 of the measured value, and 0.65 to 1.1 for eight in ten. About a quarter of those were measured as diffusivities, which we multiplied by our own heat capacities. For 19 oxide and nitride films the median was 0.8 too, but that range was 0.5 to 1.6, and it predicted the changes between one laboratory's films no better than assuming none. In–Zn and In–Ga–Zn oxides read 0.45 to 0.75, and no oxide of Hf or Zr could be checked. Other temperatures are nearly unchecked, and the cold values can be much lower still, as Si₃N₄'s was at 100 K.", "at_300_k_w_per_m_k": 0.891, "along_x_y_and_z_at_300_k_w_per_m_k": [0.973, 0.746, 0.955], "by_temperature_w_per_m_k": {"100 K": 0.401, "150 K": 0.585, "200 K": 0.719, "250 K": 0.817, "300 K": 0.891, "400 K": 0.994, "500 K": 1.06, "600 K": 1.1}}, "dielectric_response": {"method": "Perturbation theory in r²SCAN+rVV10 by our DFT code, on a shifted 2×2×2 mesh, with the ions' part from the harmonic modes at Γ. One soft mode can dominate that part in a cell.", "known_error": "These weren't themselves checked against measurements. In 356 oxide cells both constants were a median 2% above those of a method in VASP, whose static constant erred by about 25% against measured oxides. That one was 1.6 to 1.8 times too high for five of nine films with much La or Zr, and only 0.4 to 0.6 of the four highest measured constants, those of Nb₂O₅, SrTa₂O₆, LaLuO₃ and a bismuth borate.", "electronic_dielectric_constant": 2.54, "static_dielectric_constant": 5.37, "mean_born_charges_e": {"Al": 2.63, "B": 2.06, "Ba": 2.65, "N": -2.0, "O": -1.71, "Si": 3.19}}, "notes_on_the_results": {"caution": ["In this cell, as last relaxed in r²SCAN+rVV10 by our DFT code, boron has only two neighbours within 2 Å at 1 of 7 sites. The learned potential's fast quench often leaves such atoms, which a real glass needn't have. In r²SCAN+rVV10, cells with them typically have a harmonic mode at 1,800 to 2,100 cm⁻¹, which cells without them lack."]}, "run_times": ["r²SCAN+rVV10 relaxation, perturbation theory with a field and Allen–Feldman sums in our DFT code (100 atoms): 380 s on 16 vCPUs (AMD EPYC)."]}